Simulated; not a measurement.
{"formula": "Sc3AsP", "space_group": "Pmmn", "property": "electric field gradients and quadrupole couplings", "method": {"name": "r²SCAN", "program": "dft", "known_error": "In our tests on 74 crystals, none a known magnet or with a U, 83 quadrupole couplings lay typically 10% from the measured ones, but small ones can be far off, and in four salts with nearly degenerate d orbitals Fe's Mössbauer splittings were mostly 1.6 to 3 times too large."}, "notes": ["The gradients are for atoms at rest. Vzz is the tensor's principal value of largest size. A coupling is the size of eQVzz/h, for the isotope's tabulated quadrupole moment Q (Stone, IAEA, INDC(NDS)-0833, 2021). A site's number counts its element's sites in the structure's order.", "The gradients are those of the magnetic state, whose order, uneven filling of the orbitals or slight distortion can give a site a gradient or an asymmetry that the structure's symmetry forbids. Where it makes a site's atoms differ, the largest is given. An NQR line leaves out the hyperfine field of that order, which would split it."], "caution": "Some of these results are doubtful; see the notes after them.", "structure": {"origin_choice": 2, "cell": {"a": 3.871, "b": 6.125, "c": 8.435}, "sites": [["Sc", "2a", 0.25, 0.25, 0.0711], ["Sc", "4e", 0.25, 0.0106, 0.67], ["As", "2b", 0.25, 0.75, 0.1537], ["P", "2a", 0.25, 0.25, 0.4056]], "relaxed_in": "r²SCAN", "starting_structure": "a calculated one from the Alexandria database"}, "values": {"sites": {"Sc1": {"Vzz_1e21_V_per_m2": 4.73, "asymmetry": 0.02, "isotope": "45Sc", "quadrupole_coupling_size_MHz": 25.2, "highest_NQR_line_MHz": 5.39}, "Sc2": {"Vzz_1e21_V_per_m2": -1.37, "asymmetry": 0.55, "isotope": "45Sc", "quadrupole_coupling_size_MHz": 7.28, "highest_NQR_line_MHz": 1.51}, "As": {"Vzz_1e21_V_per_m2": 7.6, "asymmetry": 0.23, "Vzz_axis": "along b", "isotope": "75As", "quadrupole_coupling_size_MHz": 57.1, "highest_NQR_line_MHz": 28.8}, "P": {"Vzz_1e21_V_per_m2": 2.32, "asymmetry": 0.26}}}, "ground_state": {"method": "r²SCAN", "program": "dft", "energy_above_hull_meV_per_atom": 62, "magnetic_order": "antiferromagnetic"}, "notes_on_the_results": {"notes": ["By Löwdin's projections, As's p orbital along the axis of Vzz holds 1.36 electrons, and the two across it 1.40 each on average. These counts move charge from anions to cations, so they compare only between sites with like neighbours, and to about 0.03 electron. In our tests an imbalance of under 0.2 electron followed the gradient poorly.", "At Sc1, Sc2 and P, a coarser mesh of k-points may change the gradient by up to a quarter, or by 0.04 × 10²¹ V/m² where it is small.", "The remaining notes are on the crystal's structure and ground state.", "The crystal's relaxation began in space group P2_1/m with 10 atoms in the primitive cell, and ended within 0.03 Å of the higher symmetry of space group Pmmn.", "DFT often gives a metal weak moments that the real one lacks, so this one's may not be real."]}, "run_times": {"this_property": ["r²SCAN single point with electric field gradients, 2 runs (20 atoms, spin-polarised): 54 s (240 k-points) and 4.2 min (480 k-points) on 16 vCPUs.", "r²SCAN single point (20 atoms, 240 k-points, spin-polarised): 77 s on 16 vCPUs (AMD EPYC).", "Together these used 1.7 vCPU-hours."]}}